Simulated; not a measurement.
{"formula": "TaFePd6", "space_group": "P4/mmm", "property": "magnetic ground state among collinear orders", "method": {"name": "r²SCAN", "program": "dft", "known_error": "On metals of V to Ni other than oxides and halides in our tests, it told rightly whether a magnet has a net moment or is an antiferromagnet in 82 of 96, made strong magnets' net moments 14% too large on average, and gave moments to 13 of 22 that have no magnetic order. Its competing phases and elements may have used one too. Put on one zero, their energies agreed within 0.13 meV per atom in nine of ten, but about one magnetic run in fifty ended in another state."}, "notes": ["The moments are spins alone, and a site's is that within a sphere whose radius is about 0.4 of its atom's shortest bond.", "The values with spin–orbit coupling rest on a further run, with no atom moved and the spins started along c. All the others leave it out.", "r²SCAN can give a metal moments that are too large, or that the real one lacks, and can choose the wrong order."], "caution": "Some of these results are doubtful; see the notes after them.", "values": {"magnetic_order": "antiferromagnetic", "kind_of_order_is_decided_in_this_method": true, "net_moment_μB_per_formula_unit": 0.0, "site_moments_μB": {"Fe": [3.59, -3.59]}, "with_spin_orbit": {"sizes_of_spin_moments_μB": {"Fe": 3.58}}, "without_it_on_the_same_k_points": {"sizes_of_spin_moments_μB": {"Fe": 3.59}}, "list_of_orders": [{"order": "the ground state's order (spins opposed in all of the Fe–Fe pairs at 3.90 Å and all at 5.51 Å)", "energy_meV_per_magnetic_atom": -48}, {"order": "spins opposed in none of the Fe–Fe pairs at 3.90 Å and all at 5.51 Å", "energy_meV_per_magnetic_atom": -45}, {"order": "spins opposed in none of the Fe–Fe pairs at 3.90 Å and half at 5.51 Å", "energy_meV_per_magnetic_atom": -41}, {"order": "spins opposed in half of the Fe–Fe pairs at 3.90 Å and all at 5.51 Å", "energy_meV_per_magnetic_atom": -32}, {"order": "parallel spins", "energy_meV_per_magnetic_atom": 0}]}, "structure": {"cell": {"a": 5.521, "c": 3.884}, "sites": [["Ta", "1a", 0, 0, 0], ["Fe", "1c", 0.5, 0.5, 0], ["Pd", "2f", 0, 0.5, 0], ["Pd", "4k", 0.2491, 0.2491, 0.5]], "relaxed_in": "r²SCAN", "starting_structure": "a calculated one from the Alexandria database"}, "ground_state": {"method": "r²SCAN", "program": "dft", "energy_above_hull_meV_per_atom": 0}, "notes_on_the_results": {"notes": ["By their coarse meshes of k-points, the list's energies can be several meV off.", "Spins are opposed in all of the Fe–Fe pairs at 3.88 Å and in all at 5.52 Å. The spins form alternating (111) layers, 2.8 Å apart.", "This is the lowest state found from eight collinear starts. The list's distances and energies, per Fe, are from rougher runs with fewer k-points, on the structure relaxed from parallel spins. With the two compared states relaxed and with the full k-points, this state lies 43 meV per Fe below parallel spins. The list leaves out further states, from −12.6 up."]}}